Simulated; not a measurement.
{"formula": "Pd12SnSb3", "space_group": "P4/mmm", "property": "orbital make-up of the electronic states", "method": {"name": "r²SCAN, with Löwdin's projections of the states", "program": "our DFT code", "known_error": "In our tests on 61 crystals, our DFT code and VASP agreed within 0.05 eV on a centre and 1 point on a share nine times in ten, but another choice of orbitals often changes a share by 10 to 60% of itself, and typically moves a centre by 0.1 eV, or by 0.3 for an early metal's d and 0.7 for a metal's p."}, "notes": ["Our DFT code projects the states on free atoms' orbitals, made orthogonal by Löwdin's method, and our own script averages over energy, so counts and shares are approximate.", "A shell's centre is the mean energy of the middle 80% of its filled states, over all its element's atoms, and its marks are the means around their 10% and 90% points. Its count includes its share of the bonds, so a formally empty shell has one too.", "Energies are from the Fermi level, and states are counted down to −12 eV, or −17 for Sn 5s, Sn 5p, Sb 5s and Sb 5p. A shell may have gaps between its marks, so its centre is a mean and needn't be a level. Weight in a distant band can pull a mark far out, and the centre too.", "Densities of states are of both spins, and are converged to about 5%, except beside narrow peaks and in dips. Those at the Fermi level are averaged over about 0.1 eV, so beside a steep edge they take in its tail.", "The rest of the states lies in shells that aren't named, such as most elements' outer s, or in no orbital, as between the atoms. Most metals' empty p shells aren't projected on, so their neighbours' counts and shares take in part of that weight.", "These states are calculated without spin–orbit coupling, which would split Sb 5p and Sn 5p."], "structure": {"cell": {"a": 4.018, "c": 16.052}, "sites": [["Pd", "1a", 0, 0, 0], ["Pd", "1b", 0, 0, 0.5], ["Pd", "2g", 0, 0, 0.2503], ["Pd", "4i", 0, 0.5, 0.1246], ["Pd", "4i", 0, 0.5, 0.3747], ["Sn", "1c", 0.5, 0.5, 0], ["Sb", "1d", 0.5, 0.5, 0.5], ["Sb", "2h", 0.5, 0.5, 0.2487]], "relaxed_in": "r²SCAN", "starting_structure": "a calculated one from the Alexandria database"}, "values": {"filled_shells": {"Pd 4d": {"electrons_per_atom": 9.4, "centre_eV": -3.15, "lower_mark_eV": -5.2, "upper_mark_eV": -1.4}, "Sn 5s": {"electrons_per_atom": 1.4, "centre_eV": -8.03, "lower_mark_eV": -9.7, "upper_mark_eV": -1.4}, "Sn 5p": {"electrons_per_atom": 2.4, "centre_eV": -4.57, "lower_mark_eV": -6.2, "upper_mark_eV": -1.7}, "Sb 5s": {"electrons_per_atom": 1.6, "centre_eV": -10.14, "lower_mark_eV": -11.7, "upper_mark_eV": -2.0}, "Sb 5p": {"electrons_per_atom": 3.1, "centre_eV": -5.05, "lower_mark_eV": -6.7, "upper_mark_eV": -1.4}}, "states_at_the_fermi_level_per_eV_per_atom": 0.64, "mean_states_per_eV_per_atom_in_ranges_from_the_fermi_level": {"−1.5 to 0 eV": 0.6, "−0.3 to 0 eV": 0.41, "0 to 0.3 eV": 0.76, "0 to 1.5 eV": 0.46}, "shares_at_the_fermi_level_percent": {"Pd 4d": 55, "Sb 5p": 27, "Sn 5p": 4, "Sb 5s": 1, "the rest": 12}, "states_at_the_fermi_level_per_eV_per_atom_of_its_element": {"Pd 4d": 0.47, "Sn 5s": 0.048, "Sn 5p": 0.37, "Sb 5s": 0.049, "Sb 5p": 0.92}}, "ground_state": {"method": "r²SCAN", "program": "our DFT code", "energy_above_hull_meV_per_atom": 55, "magnetic_order": "none"}, "notes_on_the_results": {"notes": ["Within 1.5 eV of the Fermi level the density of states, per eV and atom and averaged over about 0.1 eV, is highest (1.25) at the lower end of that range. Within 1.5 eV of the Fermi level it is lowest (0.15) at −0.50 eV."]}, "run_times": {"this_property": ["Our DFT code, r²SCAN single point with density of states (16 atoms, 243 k-points, 1,024-point k-mesh for the density of states): 50 s on 16 vCPUs (Intel Xeon)."]}}